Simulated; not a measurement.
{"formula": "CoGeTeO6", "space_group": "P-31c", "property": "orbital make-up of the electronic states", "method": {"name": "r²SCAN+U (U = 2.3 eV on Co), with Löwdin's projections of the states", "program": "our DFT code", "known_error": "In our tests on eleven compounds of Cr to Ni, VASP's U, which acts on other orbitals than our DFT code's, gave the d states 1 to 9 points more of the valence edge, in one made the lowest empty state another band's, and moved the d states' centre up by up to 0.4 eV and the anion's p down by up to 0.6 in the five where those were compared, while another choice of orbitals often changes a share by 10 to 60% of itself."}, "notes": ["Our DFT code projects the states on free atoms' orbitals, made orthogonal by Löwdin's method, and our own script averages over energy, so counts and shares are approximate.", "A shell's centre is the mean energy of the middle 80% of its filled states, over all its element's atoms, and its marks are the means around their 10% and 90% points. Its count includes its share of the bonds, so a formally empty shell has one too.", "What a shell has below the lowest energy that is counted, as in the 2s bands of N, O and F, is left out, so its count can be short.", "Energies are from the valence-band top, and states are counted down to −12 eV, or −17 for Ge 4s and Te 5s. A shell may have gaps between its marks, so its centre is a mean and needn't be a level. Weight in a distant band can pull a mark far out, and the centre too.", "The U lowers the filled states of the shell that it acts on and raises the empty ones, so these figures depend on its size.", "The shares of the highest filled and the lowest empty state are means over any states that are degenerate with them. Those within 0.3 eV can differ, since a flatter band nearby can outweigh that state.", "These states are calculated without spin–orbit coupling, which would split Te 5p.", "The remaining notes are on the crystal's structure and ground state.", "In our tests on oxides, the gap in r²SCAN with a U missed measured ones by 0.5 eV on average, and was about as often too wide as too narrow.", "r²SCAN+U can choose the wrong magnetic order, or give one to a crystal that really has none."], "caution": "Some of these results are doubtful; see the notes after them.", "structure": {"cell": {"a": 4.988, "c": 9.003}, "sites": [["Co", "2b", 0, 0, 0], ["Ge", "2c", "1/3", "2/3", 0.25], ["Te", "2d", "2/3", "1/3", 0.25], ["O", "12i", 0.0049, 0.3599, 0.1346]], "relaxed_in": "r²SCAN+U (U = 2.3 eV on Co)", "starting_structure": "a calculated one from the Alexandria database"}, "values": {"filled_shells": {"Co 3d": {"electrons_per_atom": 7.1, "centre_eV": -2.18, "lower_mark_eV": -4.6, "upper_mark_eV": -0.1}, "Ge 4s": {"electrons_per_atom": 0.6, "centre_eV": -7.97, "lower_mark_eV": -10.3, "upper_mark_eV": -6.5}, "Ge 4p": {"electrons_per_atom": 0.9, "centre_eV": -4.96, "lower_mark_eV": -6.5, "upper_mark_eV": -2.8}, "Te 5s": {"electrons_per_atom": 0.7, "centre_eV": -9.99, "lower_mark_eV": -10.6, "upper_mark_eV": -7.8}, "Te 5p": {"electrons_per_atom": 1.3, "centre_eV": -5.73, "lower_mark_eV": -6.6, "upper_mark_eV": -3.3}, "O 2p": {"electrons_per_atom": 5.0, "centre_eV": -3.02, "lower_mark_eV": -6.7, "upper_mark_eV": -0.8}}, "shares_within_0.3_eV_of_the_valence_band_top_percent": {"Co 3d": 67, "O 2p": 31, "the rest": 1}, "shares_within_0.3_eV_of_the_conduction_band_bottom_percent": {"O 2p": 25, "Te 5s": 23, "Ge 4s": 10, "Co 3d": 1, "the rest": 40}, "shares_of_the_highest_filled_state_percent": {"Co 3d": 60, "O 2p": 39, "the rest": 1}, "shares_of_the_lowest_empty_state_percent": {"Te 5s": 23, "O 2p": 21, "Ge 4s": 11, "Co 3d": 1, "the rest": 44}}, "ground_state": {"method": "r²SCAN+U", "program": "our DFT code", "energy_above_hull_meV_per_atom": 16, "magnetic_order": "antiferromagnetic"}, "notes_on_the_results": {"notes": ["The rest of the states lies in shells that aren't named, such as most elements' outer s, or in no orbital, as between the atoms. At the conduction-band bottom it is so large that the named shells are a poor description. Most metals' empty p shells aren't projected on, so their neighbours' counts and shares take in part of that weight.", "The remaining notes are on the crystal's structure and ground state.", "The electrons with a U may settle in several states, and this is the lowest that a search found in this cell."]}, "run_times": {"this_property": ["Our DFT code, r²SCAN+U single point with density of states (18 atoms, 108 k-points, 1,014-point k-mesh for the density of states, spin-polarised): 34 s on 16 vCPUs (AMD EPYC)."]}}